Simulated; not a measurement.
{"formula": "Pd2CuAl", "space_group": "Fm-3m", "property": "relaxed structure and formation energy", "method": {"name": "r²SCAN", "program": "dft", "known_error": "On alloys and other crystals with few anions or none in our tests, it missed measured formation enthalpies by 0.05 eV per atom and volumes by 1.5% on average. Its competing phases and elements may have used any of our builds. Put on one zero, their energies agreed within 0.13 meV per atom in nine of ten, but about one magnetic run in fifty ended in another state."}, "notes": ["A learned potential took the relaxation's first steps, and DFT finished it. No distortion of lower symmetry was looked for, except any that an order of spins or orbitals brings, so the crystal may be unstable against one.", "The hull is built from a list of measured and predicted phases of these elements, in the same method. Most of those were relaxed by a learned potential and then loosely by DFT, which in a few left the potential's cell as it was.", "In our tests the cohesive energies of 22 transition metals missed by 0.4 eV per atom on average, and a compound carries its elements' errors in proportion.", "The states at the Fermi level are averaged over about 0.1 eV.", "The formation energy is relative to fcc Pd (ferromagnetic in r²SCAN, unlike the real metal; the moments lower that metal by about 10 meV per Pd atom), fcc Cu and fcc Al.", "The relaxed crystal is itself among the listed phases, one from the Materials Project."], "structure": {"cell": {"a": 6.011}, "sites": [["Pd", "8c", 0.25, 0.25, 0.25], ["Cu", "4a", 0, 0, 0], ["Al", "4b", 0.5, 0.5, 0.5]], "relaxed_in": "r²SCAN", "before_relaxation": {"source": "a calculated one from the Materials Project", "space_group": "Fm-3m", "cell": {"a": 6.015}, "sites": [["Pd", "8c", 0.25, 0.25, 0.25], ["Cu", "4a", 0, 0, 0], ["Al", "4b", 0.5, 0.5, 0.5]]}}, "values": {"formation_energy_eV_per_atom": -0.627, "energy_above_hull_meV_per_atom": 13, "cohesive_energy_eV_per_atom": 4.55, "band_gap_eV": 0.0, "states_at_fermi_level_per_eV_per_atom": 0.39, "unenhanced_sommerfeld_coefficient_mJ_per_K2_per_mol_of_atoms": 0.92, "density_g_per_cm3": 9.28, "volume_Å3_per_atom": 13.58, "magnetic_order": "none", "dimensions_of_bonding": 3, "is_polar": false, "nearest_neighbours_Å": {"Pd–Al": 2.6, "Pd–Cu": 2.6}, "neighbours": {"Pd": "4 Al at 2.60 Å, 4 Cu at 2.60 Å and 6 Pd at 3.01 Å", "Cu": "8 Pd at 2.60 Å and 6 Al at 3.01 Å", "Al": "8 Pd at 2.60 Å and 6 Cu at 3.01 Å"}, "lowest_mixture_of_other_formulas": [{"formula": "Pd2Al", "space_group": "Pnma", "share_of_atoms": 0.75, "formation_energy_eV_per_atom": -0.828, "structure_is_from": "the Materials Project"}, {"formula": "Cu", "share_of_atoms": 0.25}], "energy_above_that_mixture_meV_per_atom": -6}, "notes_on_the_results": {"notes": ["The crystal lies 13 meV per atom above another structure of this formula, one from OQMD in space group I4/mmm. That structure has a formation energy of −0.640 eV per atom and 13.6 Å³ per atom, and is listed with 4 atoms in its primitive cell. On its own mesh of k-points, that structure's gap is zero in r²SCAN.", "No lower state came from starting with parallel spins."]}, "run_times": {"relaxation_and_ground_state": ["The learned potential PET-MAD, first guess at the structure, which DFT may not use (4 atoms): 9 s on 4 vCPUs (AMD EPYC).", "r²SCAN single point, 4 runs (4 atoms): from 5 s (6×6×6 k-mesh, spin-polarised) to 6 s (8×8×8 k-mesh, spin-polarised, light settings) on 4 vCPUs (AMD EPYC), summing to 21 s.", "r²SCAN relaxation, 2 runs (4 atoms, 4 steps): 7 s (9×9×9 k-mesh) and 9 s (16×16×16 k-mesh) on 4 vCPUs (AMD EPYC).", "r²SCAN single point with band energies (4 atoms, 9×9×9 k-mesh, bands at 145 k-points): 8 s on 4 vCPUs (AMD EPYC).", "Together these used 3.6 vCPU-minutes."]}}